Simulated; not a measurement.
{"step": "SiH3Cl* → SiH3* + Cl*", "covered_by": "PF3*, 3 in the cell, or 3.1 a nm²", "face": "CsCl-type RuSi(110)", "about": "Part of a network of reactions for the thermal atomic layer deposition of RuSi on itself. The slab was cut from the crystal at rev-vdW-DF2's lattice (a = 2.931 Å), and is 6.3 Å thick, with its lowest 50% of atoms held and Ru and Si outermost. In rev-vdW-DF2 it had the lowest surface energy of 8 endings of 5 low-index faces that aren't polar, each in its smallest cell, at chemical potentials midway between those of the film's equilibria with its two neighbouring solids. In rev-vdW-DF2's tests of this slab with Cl, CO and an adatom, a finer k-mesh than the energies' moved an energy of adsorption by up to 0.03 eV (1.5%), a wider cell (where the site was the same) by 0.02 eV (1.1%), and more held layers by 0.04 eV (2.2%), where the percentages are of those energies' mean size. The film is taken to be this form of the crystal, though it may grow in another, or be amorphous.", "method": "Plane-wave PAW DFT in our DFT code. rev-vdW-DF2 made the structures and vibrations, from starts that learned potentials proposed, and r²SCAN+rVV10, optB88-vdW and RPBE are single points on those structures. optB88-vdW is close kin to rev-vdW-DF2, so their agreement shows little. RPBE has no dispersion, so it binds large fragments too weakly, to the slab and to each other. A star marks what is adsorbed. Energies are electronic, with no zero-point energy unless they say so. PET-MAD ran with D3 dispersion. The slab is Ru32Si32, with its lowest 32 atoms held, in a cell of 0.97 nm² by 22.5 Å, with a dipole correction. Its k-mesh is 2×2 shifted for structures and 3×3 for energies, which are extrapolated from a Gaussian smearing of 0.2 eV. Each energy had a search for lower electronic states. rev-vdW-DF2's also tested for a magnet, and the other methods have spin only where it found one. In a bond or a structure the slab's atoms are marked (s) and the layer's (l), and z is from the slab's highest atom under the layer alone. Atoms count as bonded within 1.22 times the sum of their covalent radii plus 0.1 Å, and hollows of different stacking aren't told apart. Wavenumbers are with the slab held still, so by the reduced mass the stretch of a bond to one of its atoms is too low, by up to about half where that atom is much the lighter. The layer is held still too, so the stretch of a heavy atom's bond to one of its light atoms can be several times too low. The layer's copies are spectators, and whatever the equation names is added to them. Every structure has that same count, which stay whole on the slab but are arranged anew, and its energy is taken against the layer alone, as its own search arranged it, which needn't be the lowest way. What is added can squeeze the spectators into the rest of a small cell, which can cost more than on a wide face at this coverage. Only a metal atom that is added, bare or in a complex, may bond to spectators, and not if one of its ligands is their like. Any other bond to one counts as another species, and so as another step. Whether such a layer would form, or last at a process's temperature, isn't tested here. Each reactant and product is at its lowest found, in a cell of its own with the whole layer. But SiH3Cl* was sought by landing the free molecule, so a lower form may lie behind a barrier. A path may pass through such a form, and the values still count from the given one.", "the_layer_alone_in_rev-vdW-DF2": {"copies_by_their_bonds": {"P to 1 Ru": 3}}, "search": "The learned potential PET-MAD began 18 scans and 40 guesses with the bonds half made, tried tops in 64 further arrangements of the spectators, and refined the lowest. DFT tried 3 of its lowest paths, and a lower one may exist. Moves between sites, of the spectators too, are taken to be faster than the step.", "known_errors": ["Against 15 barriers of small molecules on Ru, Rh, Ir and NiAl, derived from measurements (three are those of functionals that match molecular beams, one of them RPBE), the mean absolute error was 0.41 eV (46% of the mean size) in rev-vdW-DF2, 0.50 (55%) in r²SCAN+rVV10, 0.35 (39%) in optB88-vdW and 0.16 (18%) in RPBE. On average rev-vdW-DF2 put the 7 from the gas 0.56 eV (77%) too low, the 5 splittings on the surface 0.29 eV (31%) too low and the 3 recombinations 0.28 eV (22%) too high. In rev-vdW-DF2, 29 differences between them of over 0.2 eV (0.87 on average) were 58% off, and 86% had the right sign. So rev-vdW-DF2 missed our pass mark (0.2 eV and 25%, with differences under 50% off and 85% right in sign). RPBE met it. Trends between faces are barely tested. No measured case had a halogen, a precursor or a large ligand, or was on Mo or a silicide.", "That check is of clean faces. Among spectators only two values were checked, water's binding among O on Ru and CO's barrier to burning among O on Rh (with 0.44 of a layer, against the measured 0.5), and the mean absolute error was 0.18 eV (20% of the mean size) in rev-vdW-DF2, 0.33 (37%) in r²SCAN+rVV10, 0.18 (21%) in optB88-vdW and 0.27 (30%) in RPBE. These are too few for a pass.", "A lower arrangement may exist. A fragment that is no step's reactant has seldom had such a start.", "Of 161 random states and tops on covered faces, a search twice as long from another seed found one lower by over 0.1 eV for 29 (18%), by 1.12 eV at most, and only a higher one for 25. It found one for 1 of the 2 that had none.", "In 14 random cases with no spin in the narrower cells, VASP's r²SCAN+rVV10 gave the saddles' heights over their two ends within 0.008 eV of this program's on average (1.0% of their mean size), and 0.04 eV at worst."], "outcome": "The top is a saddle that was converged on DFT's forces, with a negative curvature along its mode. DFT relaxations from its two sides gave the structures before and after it. Those could stop at 0.05 eV/Å, so either may be a shelf and no true minimum.", "top_above_the_reactants_eV": {"covered": {"rev-vdW-DF2": 0.7, "r²SCAN+rVV10": 0.83, "optB88-vdW": 0.66, "RPBE": 0.89, "range": "0.23 eV, 30% of their mean size (0.17 eV without RPBE)"}, "clean": {"rev-vdW-DF2": 0.8, "r²SCAN+rVV10": 0.87, "optB88-vdW": 0.83, "RPBE": 1.01}}, "top_above_the_free_molecule_eV": {"covered": {"rev-vdW-DF2": -0.63, "r²SCAN+rVV10": -0.64, "optB88-vdW": -0.53, "RPBE": 0.59, "range": "1.23 eV, 206% of their mean size (0.11 eV without RPBE)", "signs": "differ, but only by RPBE's"}, "clean": {"rev-vdW-DF2": -0.89, "r²SCAN+rVV10": -1.03, "optB88-vdW": -0.66, "RPBE": 0.08}}, "top_above_the_products_eV": {"covered": {"rev-vdW-DF2": 0.53, "r²SCAN+rVV10": 0.71, "optB88-vdW": 0.52, "RPBE": 0.51, "range": "0.20 eV, 35% of their mean size (0.19 eV without RPBE)"}, "clean": {"rev-vdW-DF2": 0.46, "r²SCAN+rVV10": 0.44, "optB88-vdW": 0.54, "RPBE": 0.54}}, "reaction_energy_eV": {"covered": {"rev-vdW-DF2": 0.17, "r²SCAN+rVV10": 0.12, "optB88-vdW": 0.14, "RPBE": 0.38, "range": "0.26 eV, 128% of their mean size (0.05 eV without RPBE)", "signs": "agree"}, "clean": {"rev-vdW-DF2": 0.34, "r²SCAN+rVV10": 0.43, "optB88-vdW": 0.29, "RPBE": 0.48}}, "rise_of_the_top_from_the_clean_face_eV": {"rev-vdW-DF2": 0.26, "r²SCAN+rVV10": 0.39, "optB88-vdW": 0.14, "RPBE": 0.51, "range": "0.37 eV, 114% of their mean size (0.25 eV without RPBE)", "signs": "agree"}, "entrance": "PET-MAD pressed the molecule through the layer onto the slab and lifted it off in several ways, and DFT relaxed only the highest point of the lowest one or two, with the height of its centre held and springs that keep its bonds from stretching far, which can raise it. A point whose layer then moved by over 0.8 Å is passed over, so the easiest way in may be lower. It lay 3.9 Å from the slab, and at -0.25 eV against the free molecule in rev-vdW-DF2. So no clear barrier over the gas was seen, but the potential may hide one further in. The layer moved by up to 0.3 Å in that relaxation, so a point further in may lie higher.", "rates": {"about": "By transition-state theory, at kT/h over the highest in free energy of the top and the two sides, with no tunnelling, diffusion or count of equivalent paths. Where two fragments meet, a constant is per site, and is to be multiplied by both coverages. The adsorbate's atoms vibrate harmonically on a rigid slab, with imaginary modes and those under 50 cm⁻¹ raised to that, which understates the entropy of what is loosely bound. They leave out the layer's own vibrations and the entropy of its arrangements.", "°C": [200, 300, 400], "forward": {"rev-vdW-DF2_zero_point_change_to_the_top_eV": 0.02, "rev-vdW-DF2_prefactor_over_the_top_at_300_°C_per_s": "3.6e+12", "log10_rate_constant_per_s": {"rev-vdW-DF2": [4.9, 6.3, 7.2], "r²SCAN+rVV10": [3.5, 5.1, 6.2], "optB88-vdW": [5.3, 6.6, 7.5], "RPBE": [2.9, 4.6, 5.8], "range": [2.4, 2.0, 1.7], "range_without_RPBE": [1.8, 1.5, 1.3]}}, "backward": {"rev-vdW-DF2_zero_point_change_to_the_top_eV": 0.02, "rev-vdW-DF2_prefactor_over_the_top_at_300_°C_per_s": "2.8e+12", "log10_rate_constant_per_s": {"rev-vdW-DF2": [6.6, 7.6, 8.3], "r²SCAN+rVV10": [4.7, 6.0, 7.0], "optB88-vdW": [6.7, 7.7, 8.4], "RPBE": [6.8, 7.8, 8.5], "range": [2.1, 1.8, 1.5], "range_without_RPBE": [2.0, 1.7, 1.4]}}, "from_the_gas": {"about": "Of an ideal gas that is trapped at every collision, and then either leaves or takes this step, on 15 sites a nm². It assumes a free way to where the path begins, which may be a ready hole in the layer, so the real chance may be orders of magnitude lower.", "collisions_per_site_and_s_at_10_Pa": [9900.0, 9000.0, 8300.0], "log10_chance_per_collision_if_the_way_in_is_free": {"rev-vdW-DF2": [0.0, 0.0, -0.2], "r²SCAN+rVV10": [0.0, 0.0, -0.2], "optB88-vdW": [-0.1, -0.3, -0.6], "RPBE": [-11.1, -9.8, -8.9], "range": [11.1, 9.8, 8.7], "range_without_RPBE": [0.1, 0.3, 0.4]}}}, "in_rev-vdW-DF2": {"apart": {"SiH3Cl*": "Si to 2 Ru and 1 Si; H to 1 Ru (×2)", "Cl*": "Cl to 1 Ru and 1 Si", "SiH3*": "Si to 2 Ru; H to 1 Ru"}, "along_the_path": {"before": {"eV_against_the_top_on_the_structures_mesh": -0.04, "parting_Si1–Cl5_Å": 2.3, "bonded": "Si to 2 Ru; H to 1 Ru; Cl to 1 Ru"}, "top": {"eV_against_the_top_on_the_structures_mesh": 0.0, "parting_Si1–Cl5_Å": 2.62, "bonded": "Si to 2 Ru; H to 1 Ru; Cl to 1 Ru"}, "after": {"eV_against_the_top_on_the_structures_mesh": -0.42, "parting_Si1–Cl5_Å": 3.7, "bonded": "Si to 2 Ru; H to 1 Ru; Cl to 1 Ru"}}, "at_the_top": {"bonds_to_the_slab_Å": {"Si1–Ru(s)": [2.43, 2.55], "H2–Ru(s)": [1.71], "Cl5–Ru(s)": [2.51]}, "own_bonds_Å": {"Si1–H2": 1.7, "Si1–H3": 1.49, "Si1–H4": 1.49, "Si1–Cl5": 2.62}, "bader_charge_e": -0.12, "bader_charges_e": {"Si1": 2.04, "H2": -0.44, "H3": -0.62, "H4": -0.62, "Cl5": -0.48}, "work_function_eV": {"the_layer_alone": 5.3, "with_it": 5.23}, "wavenumbers_cm-1": "55i 80 131 175 230 304 320 509 695 707 918 1218 1658 2167 2179", "to_the_nearest_spectators_Å": ["H2–F(l) 2.40", "Cl5–F(l) 3.27", "Cl5–F(l) 3.32"], "structure_Å": "Si1 0.00 0.00 1.94; H2 0.97 1.35 1.58; H3 0.99 -0.71 2.80; H4 -0.98 0.72 2.80; Cl5 -1.51 -2.13 2.19; Ru(s) 0.89 1.21 -0.12; Ru(s) -0.84 -1.16 -0.03; F(l) 1.72 2.99 3.15; F(l) 0.07 -4.89 2.98; F(l) -4.60 -1.23 3.01"}}, "doubts": ["Some of these results are doubtful; see the notes after them."], "notes_on_the_results": {"doubts": ["On PET-MAD 13 of 56 starts of SiH3Cl* broke up, so it may split where it reaches the slab, as most of those starts put it in a ready hole in the layer. Its state is only the lowest that stayed whole.", "In rev-vdW-DF2 1 of 2 starts of SiH3Cl* on the clean face didn't stay as they were. The lowest of those became SiH2Cl* + H*, 0.56 eV above the given state, which may be short-lived.", "On PET-MAD 25 of 40 starts of SiH3Cl* on the clean face broke up, so it may split as it lands. Its state is only the lowest that stayed whole."]}, "run_times": ["a search for a fragment's layers with the learned potential PET-MAD (96 atoms): 1,677 s on 16 vCPUs (AMD EPYC).", "anneals by molecular dynamics, and relaxations with a learned potential, and not DFT (76 atoms): 158 s on one shared H100.", "relaxations with a learned potential, and not DFT (76 atoms): 2 s on one shared H100.", "rev-vdW-DF2 relaxation of a slab in our DFT code, 5 runs (76 atoms): 56 to 110 s each on 16 vCPUs (AMD EPYC).", "rev-vdW-DF2 single point on a slab in our DFT code, with a search for lower electronic states, 3 runs (76 to 81 atoms): 17 to 224 s each on 16 vCPUs (AMD EPYC).", "a search for a fragment's poses with the learned potential PET-MAD (69 atoms): 256 s on 16 vCPUs (AMD EPYC).", "a search for a step's saddles with the learned potential PET-MAD, 2 runs (69 to 81 atoms): 614 to 933 s each on 16 vCPUs (AMD EPYC, Intel Xeon).", "a search for a fragment's poses among spectators with the learned potential PET-MAD (81 atoms): 409 s on 16 vCPUs (AMD EPYC).", "rev-vdW-DF2 search for a saddle and its ends in our DFT code, with the learned potential PET-MAD choosing the steps (81 atoms): 948 s on 16 vCPUs (Intel Xeon).", "r²SCAN+rVV10 single point on a slab in our DFT code, with a search for lower electronic states, 2 runs (76 to 81 atoms): 152 to 307 s each on 16 vCPUs (AMD EPYC, Intel Xeon).", "optB88-vdW single point on a slab in our DFT code, with a search for lower electronic states, 2 runs (76 to 81 atoms): 38 to 138 s each on 16 vCPUs (AMD EPYC, Intel Xeon).", "RPBE single point on a slab in our DFT code, with a search for lower electronic states, 2 runs (76 to 81 atoms): 33 to 62 s each on 16 vCPUs (AMD EPYC, Intel Xeon).", "rev-vdW-DF2 force constants of an adsorbate by finite differences in our DFT code (81 atoms): 751 s on 16 vCPUs (Intel Xeon)."]}